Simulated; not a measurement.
{"formula": "WFe5Pt6", "space_group": "Cmmm", "property": "plasma frequency and Fermi velocity", "method": {"name": "r²SCAN", "program": "The DFT code and BoltzTraP2 26.3.1", "known_error": "In our tests on 28 metals, its plasma frequencies missed the measured ones by 13% in the median and were mostly too high, most of all in the magnets Fe and FeSn, at 1.7 and 2.6 times the measured."}, "notes": ["BoltzTraP2 interpolated the bands from 551 irreducible k-points. The sums over the Fermi surface are at 300 K, without spin–orbit coupling. The plasma frequency is Drude's, unscreened. All electrons are taken to have one mean free path λ, which isn't calculated. Correlations that make electrons heavier are left out.", "These are the figures of the magnetic order that is given, and can change much with that order.", "The remaining notes are on the crystal's structure and ground state.", "r²SCAN puts the magnetic metals Cr, Fe and Co too low in energy beside many of their compounds, so one that has been made can seem unstable, most of all where that element is among its competing phases.", "r²SCAN can give a metal moments that are too large, or that the real one lacks, and can choose the wrong order."], "values": {"plasma_frequency_eV": 4.41, "rms_fermi_velocity_1e5_m_per_s": 4.38, "resistivity_times_mean_free_path_1e-16_ohm_m2": 12.1, "lowest_plasma_frequency_eV": 4.14, "highest_plasma_frequency_eV": 4.85, "resistivity_times_mean_free_path_along_best_axis_1e-16_ohm_m2": 9.97, "resistivity_times_mean_free_path_along_worst_axis_1e-16_ohm_m2": 14.0, "spin_polarisation_of_current_percent": -1}, "structure": {"cell": {"a": 3.847, "b": 11.558, "c": 7.62}, "sites": [["W", "2a", 0, 0, 0], ["Fe", "2d", 0, 0, 0.5], ["Fe", "4i", 0, 0.3336, 0], ["Fe", "4j", 0, 0.3347, 0.5], ["Pt", "4l", 0, 0.5, 0.2481], ["Pt", "8n", 0, 0.167, 0.2504]], "relaxed_in": "r²SCAN", "starting_structure": "a calculated one from the Alexandria database"}, "ground_state": {"method": "r²SCAN", "program": "dft", "energy_above_hull_meV_per_atom": 27, "magnetic_order": "ferrimagnetic"}, "notes_on_the_results": {"notes": ["The plasma frequency is 4.85 eV along a, 4.22 along c and 4.14 along b, with a root mean square of 4.41.", "The resistivity times λ is 9.97 × 10⁻¹⁶ Ω m² along a, 13.2 along b and 14.0 along c, with a harmonic mean of 12.1.", "The mean plasma frequency is 3.10 eV for the majority spin and 3.14 eV for the minority spin, which add in squares. In these sums the two spins have 0.23 and 0.32 states per eV and atom, with root-mean-square velocities of 4.77 and 4.08 × 10⁵ m/s. With one relaxation time, the current's spin polarisation is 1%, in favour of the minority spin."]}, "run_times": {"this_property": ["r²SCAN single point with band energies, 6 runs (12 atoms, 600 k-points, spin-polarised): from 28 s (bands at 88 k-points) to 62 s (bands at 320 k-points) on 16 vCPUs (AMD EPYC), summing to 4.4 min.", "BoltzTraP2, band interpolation and Boltzmann transport, 3 runs (12 atoms, 15 bands): from 8 s (88 irreducible k-points) to 11 s (551 irreducible k-points) on 4 vCPUs (AMD EPYC), summing to 28 s.", "Together these used 72 vCPU-minutes."]}}